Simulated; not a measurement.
{"formula": "CaGeBi", "space_group": "Cmcm", "property": "orbital make-up of the electronic states", "method": {"name": "r²SCAN+rVV10, with Löwdin's projections of the states", "program": "our DFT code", "known_error": "In our tests on 61 crystals, our DFT code and VASP agreed within 0.05 eV on a centre and 1 point on a share nine times in ten, but another choice of orbitals often changes a share by 10 to 60% of itself, and typically moves a centre by 0.1 eV, or by 0.3 for an early metal's d and 0.7 for a metal's p."}, "notes": ["Our DFT code projects the states on free atoms' orbitals, made orthogonal by Löwdin's method, and our own script averages over energy, so counts and shares are approximate.", "A shell's centre is the mean energy of the middle 80% of its filled states, over all its element's atoms, and its marks are the means around their 10% and 90% points. Its count includes its share of the bonds, so a formally empty shell has one too.", "Energies are from the Fermi level, and states are counted down to −17 eV. A shell may have gaps between its marks, so its centre is a mean and needn't be a level. Weight in a distant band can pull a mark far out, and the centre too.", "Densities of states are of both spins, and are converged to about 5%, except beside narrow peaks and in dips. Those at the Fermi level are averaged over about 0.1 eV, so beside a steep edge they take in its tail.", "The rest of the states lies in shells that aren't named, such as most elements' outer s, or in no orbital, as between the atoms. Most metals' empty p shells aren't projected on, so their neighbours' counts and shares take in part of that weight.", "The empty d shell of Ca is projected on for the shares, and not for the counts.", "The d shell of Ca is wide enough to take in part of the neighbours' states, so its weight at the Fermi level can be too high.", "These states are calculated without spin–orbit coupling, which would split Bi 6p."], "structure": {"cell": {"a": 4.363, "b": 18.055, "c": 4.099}, "sites": [["Ca", "4c", 0, 0.092, 0.25], ["Ge", "4c", 0, 0.4568, 0.25], ["Bi", "4c", 0, 0.2856, 0.25]], "relaxed_in": "r²SCAN+rVV10", "starting_structure": "a calculated one from the Alexandria database"}, "values": {"filled_shells": {"Ge 4s": {"electrons_per_atom": 1.6, "centre_eV": -8.35, "lower_mark_eV": -10.9, "upper_mark_eV": -3.2}, "Ge 4p": {"electrons_per_atom": 3.3, "centre_eV": -2.7, "lower_mark_eV": -7.0, "upper_mark_eV": -0.7}, "Bi 6s": {"electrons_per_atom": 1.9, "centre_eV": -10.96, "lower_mark_eV": -12.7, "upper_mark_eV": -5.9}, "Bi 6p": {"electrons_per_atom": 3.4, "centre_eV": -2.77, "lower_mark_eV": -6.4, "upper_mark_eV": -0.6}}, "states_at_the_fermi_level_per_eV_per_atom": 0.36, "mean_states_per_eV_per_atom_in_ranges_from_the_fermi_level": {"−1.5 to 0 eV": 0.49, "−0.3 to 0 eV": 0.41, "0 to 0.3 eV": 0.35, "0 to 1.5 eV": 0.48}, "shares_at_the_fermi_level_percent": {"Bi 6p": 37, "Ge 4p": 27, "Ca 3d": 24, "Ge 4s": 4, "Bi 6s": 3, "the rest": 5}, "states_at_the_fermi_level_per_eV_per_atom_of_its_element": {"Ca 3d": 0.26, "Ge 4s": 0.049, "Ge 4p": 0.29, "Bi 6s": 0.036, "Bi 6p": 0.41}}, "ground_state": {"method": "r²SCAN+rVV10", "program": "our DFT code", "energy_above_hull_meV_per_atom": 136, "magnetic_order": "none"}, "notes_on_the_results": {"notes": ["Within 1.5 eV of the Fermi level the density of states, per eV and atom and averaged over about 0.1 eV, is highest (0.57) at +0.75 eV. Within 1.5 eV of the Fermi level it is lowest (0.34) at +0.10 eV."]}, "run_times": {"this_property": ["Our DFT code, r²SCAN+rVV10 single point with density of states, 2 runs (6 atoms, 9×9×9 k-mesh, 16×16×16 k-mesh for the density of states): 45 s each on 16 vCPUs (Intel Xeon).", "Of these, the runs added for the analysis of the shells (methods run: r²SCAN+rVV10) used 12 vCPU-minutes.", "Of these, the runs added for the analysis of the Fermi level (methods run: r²SCAN+rVV10) used 12 vCPU-minutes.", "A calculation may also rest on runs that weren't added for it."]}}